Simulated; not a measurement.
{"formula": "Rb4CaBr6", "space_group": "R-3c", "property": "dielectric response", "method": {"name": "r²SCAN perturbation theory for the field, and r²SCAN+rVV10 finite displacements for the vibrations, at 0 K", "program": "dft", "known_error": "In our tests against measurements, in r²SCAN, electronic permittivities of main-group and closed-shell compounds were typically 4% too high (65 crystals), and static ones under 20 were 4% off (85, mostly measured at room temperature)."}, "notes": ["The indices and the reflectance, at normal incidence, hold well below the gap and above the vibrations, and the polarisability is by Clausius and Mossotti's relation. A single permittivity is a mean over directions, and the single index and the reflectance follow from the mean electronic permittivity. The principal indices are listed lowest first, and the birefringence is their spread.", "Tensors have x along a and y in the plane of a and b, and a Born tensor is that of the atom at its site's listed position, with a row for each direction of the field. An element's sites are numbered in the structure's order.", "The listed frequencies are harmonic, at Γ and transverse, with each degenerate set given once. Stability away from Γ wasn't calculated.", "The remaining notes are on the crystal's structure and ground state.", "The gap of a halide in r²SCAN+rVV10 is typically 25 to 35% too narrow, by our tests."], "structure": {"cell": {"a": 13.056, "c": 16.322}, "sites": [["Rb", "6a", 0, 0, 0.25], ["Rb", "18e", 0.3762, 0, 0.25], ["Ca", "6b", 0, 0, 0], ["Br", "36f", 0.0306, 0.1936, 0.3975]], "relaxed_in": "r²SCAN+rVV10", "starting_structure": "a calculated one from the Materials Cloud three-dimensional crystals database, as copied in the data set Massive Atomic Diversity"}, "values": {"static_permittivity": 5.38, "electronic_permittivity": 2.65, "ionic_permittivity": 2.74, "refractive_index": 1.63, "principal_refractive_indices": [1.627, 1.627, 1.629], "birefringence": 0.002, "reflectance_below_the_gap": 0.057, "electronic_polarisability_Å3_per_formula_unit": 34.0, "static_permittivity_tensor": [[5.54, 0, 0], [0, 5.54, 0], [0, 0, 5.06]], "electronic_permittivity_tensor": [[2.65, 0, 0], [0, 2.65, 0], [0, 0, 2.65]], "born_charges_e": [{"site": "Rb1", "mean": 1.14, "tensor": [[0.98, 0, 0], [0, 0.98, 0], [0, 0, 1.45]]}, {"site": "Rb2", "mean": 1.2, "tensor": [[1.17, 0, 0], [0, 1.28, 0.13], [0, 0.11, 1.14]]}, {"site": "Ca", "mean": 2.16, "tensor": [[2.14, 0.03, 0], [-0.03, 2.14, 0], [0, 0, 2.19]]}, {"site": "Br", "mean": -1.15, "tensor": [[-1.04, 0.12, -0.1], [0.1, -1.23, 0.18], [-0.09, 0.17, -1.18]]}], "infrared_active_frequencies_cm-1": [47, 49, 53, 56, 63, 72, 79, 81, 85, 86, 88, 94, 100, 116, 199, 205, 206], "permittivity_that_each_adds": [0.02, 0.16, 0.0, 0.04, 0.31, 0.23, 0.26, 0.06, 0.64, 0.01, 0.02, 0.0, 0.19, 0.34, 0.22, 0.14, 0.1], "other_optical_frequencies_cm-1": [24, 48, 50, 52, 55, 58, 62, 63, 66, 67, 70, 75, 76, 84, 86, 92, 98, 99, 107, 107, 116, 121, 129, 132, 209], "highest_polar_longitudinal_frequency_cm-1": 224}, "ground_state": {"method": "r²SCAN+rVV10", "program": "dft", "energy_above_hull_meV_per_atom": 0, "magnetic_order": "none"}, "notes_on_the_results": {"notes": ["Of the 2.74 that the ions add to the mean permittivity, 0.64 comes from the vibration at 85 cm⁻¹ (kinetic energy 67% Rb and 32% Br), 0.34 from that at 116 cm⁻¹ (67% Rb and 32% Br) and 0.31 from that at 63 cm⁻¹ (57% Rb and 40% Br). The lowest vibration that adds 0.1 or more is at 49 cm⁻¹ (56% Br and 42% Rb), and adds 0.16. The polar vibrations' mean frequency, weighted by what each adds and taken over inverse squares, is 83 cm⁻¹.", "The lowest optical vibration's kinetic energy is 54% Rb and 46% Br, and the highest one's 86% Ca and 14% Br.", "The structure's symmetry forbids piezoelectricity."]}, "run_times": {"this_property": ["r²SCAN+rVV10 finite-difference Γ-point phonons with their ground state (22 atoms, 3×3×3 k-mesh): 98 s on 16 vCPUs (AMD EPYC).", "r²SCAN DFPT permittivity and Born charges with their ground state (22 atoms, 3×3×3 k-mesh, further k-points of its own for the field's response): 18 s on 16 vCPUs (AMD EPYC).", "Together these used 31 vCPU-minutes."]}}